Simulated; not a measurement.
{"formula": "TiMo4Cr", "space_group": "C2/m", "property": "Bader charges", "method": {"name": "r²SCAN, with Bader's analysis of the density", "program": "our DFT code", "known_error": "In our tests on over 100 crystals, our DFT code's and VASP's mean charges of an element differed by 0.01 e in the median, and by about 0.3 e at most, in perchlorates, where our DFT code's match a calculation with all the electrons."}, "notes": ["A Bader charge is not an oxidation state: in a salt it's usually smaller, and in an alloy it also counts how the atoms share the space.", "Our own script averages the atoms' charges, and gives any maximum of the density on a bond between two like atoms of a non-metal or metalloid to those atoms.", "Electrons between the atoms, as in an electride, count as an atom's unless the density has a maximum there.", "The remaining notes are on the crystal's structure and ground state.", "r²SCAN puts the magnetic metals Cr, Fe and Co too low in energy beside many of their compounds, so one that has been made can seem unstable, most of all where that element is among its competing phases.", "r²SCAN can give a metal moments that are too large, or that the real one lacks, and can choose the wrong order."], "values": {"mean_charges_e": {"Ti": 1.2, "Mo": -0.32, "Cr": 0.09}, "mean_basin_volumes_Å3": {"Ti": 9.8, "Mo": 16.9, "Cr": 12.7}}, "structure": {"cell": {"a": 9.31, "b": 4.393, "c": 5.381, "beta": 125.1}, "sites": [["Ti", "2a", 0, 0, 0], ["Mo", "4i", 0.329, 0, 0.6591], ["Mo", "4i", 0.3372, 0, 0.1666], ["Cr", "2c", 0, 0, 0.5]], "relaxed_in": "r²SCAN", "starting_structure": "a calculated one from the Alexandria database"}, "ground_state": {"method": "r²SCAN", "program": "our DFT code", "energy_above_hull_meV_per_atom": 103, "magnetic_order": "antiferromagnetic"}, "run_times": {"this_property": ["Our DFT code, r²SCAN single point with Bader charges (12 atoms, 486 k-points, spin-polarised): 1.9 min on 16 vCPUs (AMD EPYC)."]}}